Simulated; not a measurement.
{"reaction": "[Cu(H₂O)₆]²⁺ + C₇H₄O₃²⁻ ⇌ [Cu(C₇H₄O₃)(H₂O)₄] + 2 H₂O", "what": "Binding of C₇H₄O₃²⁻, to give Cu(II) with 1 × salicylate, at a net charge of 0", "ligand": {"name": "salicylate", "as_a_neutral_molecule": "C₇H₆O₃", "SMILES_without_its_movable_protons,_and_with_its_donors_numbered": "[O-:1]c1ccccc1C([O-:2])=[O:3]"}, "about": "An equilibrium in water at 25 °C and infinite dilution, of the sort that decides what wet etches, cleans and polishes dissolve and keep in solution. A complex here has one central atom, and is given in its lowest form found, with whatever number of bound waters that has. Ions and ligands are crossed to fill series, so many of these species would really precipitate, polymerise or react further, or form too slowly to be seen, and none of that is considered.", "series": ["Binding of C₇H₄O₃²⁻, to give M(II) with 1 × salicylate, at a net charge of 0", "Binding of L, with a charge of −2, to give Cu(II) with 1 × L, at a net charge of 0", "Binding of C₇H₄O₃²⁻, to give Cu(II) with n × salicylate, at a net charge of +2 − 2n"], "method": {"solvent": "There are two models of the water, both inside a continuum. The fuller one gives each solute 12 explicit outer waters, beyond any that are bound to its centre. The other has no outer waters. The continuum has no hydrogen bonds, and hydrates small or highly charged ions too weakly, so without outer waters a reaction that neutralises charge is often too favourable by many powers of ten.", "structures": "The learned potential OrbMol-v2, with a cheap continuum and corrections from DFT, searched the number of bound waters, the donors, the protons' places, the shape and the conformation. The lowest forms were then relaxed in B3LYP-D4 by PySCF, in C-PCM water with SMD's radii, with def2-SVP on H to F, def2-TZVP on heavier atoms (less the main groups' f functions), and diffuse functions on N, chalcogens and halogens. They were ranked by their free energy in ωB97M-V, the main method, less 8 kJ/mol for each bound water, which is our estimate of its gain from outer waters. The lowest was given outer waters, as were any close second and any likely form with one or two more bound waters, which may last only among outer ones. The lowest of those was then taken, by that method and the potential's vibrations, or by DFT's own where those were in doubt. It's used in every method. The model with no outer waters uses the form from which that cluster was begun, which needn't be its own lowest. Except under its clusters, a species is described below as it is with no outer waters.", "outer_waters": "The learned potential searched about 250 arrangements of the outer waters on that form, and B3LYP-D4 relaxed the whole of the likeliest cluster in which the solute keeps its protons and ligands. Its vibrations are from one-sided differences of DFT's forces, less the potential's estimate of their anharmonic error. A solute X has the chemical potential of X(H₂O)₁₂, less that of (H₂O)₁₂ at a twelfth of the liquid's concentration. One minimum so stands for the liquid's many arrangements. Bound waters may come off as it relaxes, which leaves more than 12 outer ones, and those further ones are subtracted at water's own chemical potential. The solute's conformation isn't searched again among the waters, so it may keep an inner hydrogen bond that they would really open. A free ligand, or an ion with only water's ligands, usually has the mean of two or three independent searches. Any CCSD(T) value with outer waters is ωB97M-V's, plus what CCSD(T) changes in the reaction without them, in which each proton is for this counted as H₃O⁺ less H₂O. There is none if a species has another form among the waters.", "free_energies": "All methods share the terms for nuclear motion: a rigid rotor with B3LYP-D4's unscaled harmonic vibrations, from differences of its forces, with Grimme's free-rotor entropy for modes under about 100 cm⁻¹. Small imaginary wavenumbers, which waters' nearly free turns often give, count as real. The terms include the spin's multiplicity and the symmetry number, which for a complex and its clusters is that of its donors on the nearest ideal polyhedron, halved if it's chiral and its ligand isn't. A linear complex has the whole molecule's, if that is larger. Other forms, conformers and orbital degeneracy aren't counted. Solutes are at 1 mol/L, and water is the pure liquid.", "energies": "Final energies are single points by PySCF, in the def2-TZVPD basis with density fitting, in SMD's continuum of water at 25 °C, with SMD18's radii for Br and I and at least 2 Å for each metal. Elements past Kr have def2's scalar-relativistic core potentials, and there is no other relativity, no spin–orbit coupling and no counterpoise correction. The second continuum is C-PCM, with 1.2 times the van der Waals radii (1.32 Å for H, and at least 2.4 Å for metals) and no surface tensions. The values in a vacuum are on the same structures. There most ions with two or more negative charges don't bind their last electrons, which only the basis holds in. Open shells are unrestricted. Several fillings of the centre's open shell were tried where its levels lie close.", "water": "With outer waters, a water molecule's chemical potential is the step from (H₂O)₁₂ to (H₂O)₁₃, by the means of about 16 searches of each. Without them, it's that of one molecule in the continuum, at 55.34 mol/L.", "properties": "Charges, spins and Wiberg's bond orders are of ωB97M-V's orbitals in SMD, in intrinsic atomic orbitals that are built on the free atoms' Hartree–Fock orbitals. The frontier levels are that calculation's too, where the lowest empty one is often a diffuse state, and the dipole is about the centre of mass.", "tests": "Of 464 species that were searched again with twice the starts, 13 came out over 14 kJ/mol lower with outer waters, which is 2.5 powers of ten in a constant, and 13 as much higher. The largest fall was 25 kJ/mol. Of 925 searches of outer waters on ions that had several, 1 ended over 25 kJ/mol above their middle one, or the lower of two. Such a stray is left out, but wouldn't be noticed in a complex with a ligand, which nearly always has only one. In 189 reactions with no outer waters, ωB97M-V/def2-QZVPPD was 2.9 kJ/mol from the main method on average (4.2% of their free energies' mean size). In 189 reactions with no outer waters, ωB97M-V by Psi4 was 0.9 kJ/mol from the main method on average (1.3% of their free energies' mean size).", "runs": "The runs below include those on rival forms, whose warnings needn't apply to the forms that are used."}, "results": [{"model": "with 12 outer waters", "equation": "[Cu(H₂O)₆]²⁺ + C₇H₄O₃²⁻ ⇌ [Cu(C₇H₄O₃)(H₂O)₄] + 2 H₂O", "known_error": "Against 553 binding constants that were measured, or follow from measured constants, ωB97M-V's values with 12 outer waters were 2.5 powers of ten off on average (50% of their mean size), with a mean error of +1.8. The other methods' average misses were: PBE0-D3(BJ) 3.3, r²SCAN-D4 2.9, CCSD(T) 2.5 (on 131). Between like-charged cases that differ only in the ion or the ligand, the 2741 changes were off by 67% of their measured mean size, and 92% of the 1754 of a power of ten or more had the right sign. Within one oxidation state, the 2708 changes were off by 67% of their measured mean size, and 92% of the 1736 of a power of ten or more had the right sign. The check of ωB97M-V, whose marks were 2 powers of ten, 50% and 85%, was missed. For the 172 with a ligand that we class, like this one, as binding by two donors, the mean error was +2.3, with a standard deviation of 1.8. For the 77 with this case's charges, the mean error was +2.1, with a standard deviation of 2.1. For the 59 with this ion, the mean error was +2.8, with a standard deviation of 2.0. For the 8 with this ligand, the mean error was +1.3, with a standard deviation of 1.3.", "scatter": "Independent searches of one solute's outer waters scatter by about 6 kJ/mol, which here is a standard deviation of about 1.3 in the value.", "log₁₀ K of binding": {"ωB97M-V": 13.8, "PBE0-D3(BJ)": 14.8, "r²SCAN-D4": 15.2}, "agreement": "The 3 methods agree in sign, and span 1.4, or 10% of ωB97M-V's value. They share the structures and the model of the water, whose errors aren't in that spread."}, {"model": "with no outer waters", "equation": "[Cu(H₂O)₆]²⁺ + C₇H₄O₃²⁻ ⇌ [Cu(C₇H₄O₃)(H₂O)₄] + 2 H₂O", "known_error": "Against 553 binding constants that were measured, or follow from measured constants, ωB97M-V's values with no outer waters were 9.3 powers of ten off on average (185% of their mean size), with a mean error of +9.3. The other methods' average misses were: PBE0-D3(BJ) 10.0, r²SCAN-D4 10.1, LC-ωPBE-D3(BJ) 10.4, CCSD(T) 9.1 (on 188). Between like-charged cases that differ only in the ion or the ligand, the 2741 changes were off by 121% of their measured mean size, and 93% of the 1754 of a power of ten or more had the right sign. Within one oxidation state, the 2708 changes were off by 120% of their measured mean size, and 93% of the 1736 of a power of ten or more had the right sign. The check of ωB97M-V, whose marks were 2 powers of ten, 50% and 85%, was missed. For the 172 with a ligand that we class, like this one, as binding by two donors, the mean error was +9.8, with a standard deviation of 4.6. For the 77 with this case's charges, the mean error was +10.2, with a standard deviation of 3.4. For the 59 with this ion, the mean error was +9.6, with a standard deviation of 5.4. For the 8 with this ligand, the mean error was +15.1, with a standard deviation of 3.9.", "log₁₀ K of binding": {"ωB97M-V": 25.6, "PBE0-D3(BJ)": 26.6, "r²SCAN-D4": 28.4, "LC-ωPBE-D3(BJ)": 27.2}, "agreement": "The 4 methods agree in sign, and span 2.8, or 11% of ωB97M-V's value. They share the structures and the model of the water, whose errors aren't in that spread.", "in_another_continuum": {"ωB97M-V in C-PCM": 33.8}}], "free_energy's_parts_kJ_per_mol": {"ωB97M-V energy in a vacuum": -1667.7, "ωB97M-V SMD solvation": 1539.1, "B3LYP-D4 nuclear motion, with spin and symmetry": -17.7, "total with no outer waters": -146.3, "ωB97M-V change to the model with outer waters": 67.3, "total with 12 outer waters": -79.0}, "species": [{"species": "[Cu(H₂O)₆]²⁺", "spin": "doublet", "spins_tried": ["doublet"], "ωB97M-V_⟨S²⟩": 0.751, "coordination_number": 6, "shape": "octahedral", "bonds_to_the_centre": [{"donor": "H₂O", "B3LYP-D4_lengths_Å": [2.022, 2.025, 2.027, 2.028, 2.302, 2.309], "ωB97M-V_bond_orders": [0.18, 0.18, 0.18, 0.18, 0.07, 0.07]}], "ωB97M-V_charges_e": {"Cu": 1.49, "H₂O, on average": 0.09}, "ωB97M-V_spin_on_the_centre": 0.81, "most_positive_proton": {"on": "O", "ωB97M-V_charge_e": 0.442, "B3LYP-D4_bond_length_Å": 0.973}, "ωB97M-V_levels_eV": {"highest filled": -11.1, "lowest empty": -1.126}, "ωB97M-V_dipole_D": 3.8, "ωB97M-V_SMD_solvation_energy_kJ_per_mol": -919.8, "B3LYP-D4_zero_point_energy_kJ_per_mol": 385.2, "B3LYP-D4_symmetric_stretch_of_the_bonds_to_the_centre_cm⁻¹": 373, "symmetry_number": 24, "searched": {"relaxations by the learned potential": 264, "constitutions ranked by DFT": 8, "forms that DFT began to relax": 6}, "other_forms": [{"form": "[Cu(H₂O)₅]²⁺", "spin": "doublet", "shape": "square pyramidal", "donors": {"H₂O": 5}, "free_energy_above_it_with_no_outer_waters_kJ_per_mol": {"ωB97M-V": 5.5, "PBE0-D3(BJ)": 2.9, "r²SCAN-D4": 5.8, "LC-ωPBE-D3(BJ)": -0.2}}, {"form": "[Cu(H₂O)₄]²⁺", "spin": "doublet", "shape": "square planar", "donors": {"H₂O": 4}, "free_energy_above_it_with_no_outer_waters_kJ_per_mol": {"ωB97M-V": 33.1, "PBE0-D3(BJ)": 29.0, "r²SCAN-D4": 35.6, "LC-ωPBE-D3(BJ)": 23.6}}], "its_clusters_with_outer_waters": [{"hydrogen_bonds_given_to_the_outer_waters": 12, "hydrogen_bonds_taken_from_them": 5, "ωB97M-V_charge_on_them_e": 0.58, "B3LYP-D4_bonds_to_the_centre_Å": {"H₂O": [2.018, 2.023, 2.03, 2.035, 2.403, 2.435]}, "ωB97M-V_chemical_potential_less_that_with_no_outer_waters_kJ_per_mol": -25.5}, {"hydrogen_bonds_given_to_the_outer_waters": 12, "hydrogen_bonds_taken_from_them": 4, "ωB97M-V_charge_on_them_e": 0.6, "B3LYP-D4_bonds_to_the_centre_Å": {"H₂O": [1.963, 1.994, 2.066, 2.082, 2.33, 2.508]}, "ωB97M-V_chemical_potential_less_that_with_no_outer_waters_kJ_per_mol": -27.8}, {"hydrogen_bonds_given_to_the_outer_waters": 12, "hydrogen_bonds_taken_from_them": 4, "ωB97M-V_charge_on_them_e": 0.62, "B3LYP-D4_bonds_to_the_centre_Å": {"H₂O": [2.004, 2.019, 2.022, 2.033, 2.425, 2.428]}, "ωB97M-V_chemical_potential_less_that_with_no_outer_waters_kJ_per_mol": -25.9}]}, {"species": "C₇H₄O₃²⁻", "spin": "singlet", "ωB97M-V_most_negative_donor's_charge_e": -0.87, "ωB97M-V_levels_eV": {"highest filled": -7.191, "lowest empty": 1.165}, "ωB97M-V_dipole_D": 13.85, "ωB97M-V_SMD_solvation_energy_kJ_per_mol": -875.1, "B3LYP-D4_zero_point_energy_kJ_per_mol": 245.5, "symmetry_number": 1, "searched": {"relaxations by the learned potential": 176, "constitutions ranked by DFT": 1, "forms that DFT began to relax": 2}, "its_clusters_with_outer_waters": [{"hydrogen_bonds_given_to_the_outer_waters": 0, "hydrogen_bonds_taken_from_them": 7, "ωB97M-V_charge_on_them_e": -0.63, "ωB97M-V_chemical_potential_less_that_with_no_outer_waters_kJ_per_mol": -45.5}, {"hydrogen_bonds_given_to_the_outer_waters": 0, "hydrogen_bonds_taken_from_them": 7, "ωB97M-V_charge_on_them_e": -0.59, "ωB97M-V_chemical_potential_less_that_with_no_outer_waters_kJ_per_mol": -43.6}, {"hydrogen_bonds_given_to_the_outer_waters": 0, "hydrogen_bonds_taken_from_them": 8, "ωB97M-V_charge_on_them_e": -0.63, "ωB97M-V_chemical_potential_less_that_with_no_outer_waters_kJ_per_mol": -55.2}]}, {"species": "[Cu(C₇H₄O₃)(H₂O)₄]", "spin": "doublet", "spins_tried": ["doublet"], "ωB97M-V_⟨S²⟩": 0.752, "coordination_number": 6, "shape": "octahedral", "opposite_each_other": ["H₂O and H₂O", "H₂O and carboxyl O of C₇H₄O₃", "H₂O and phenolic O of C₇H₄O₃"], "bonds_to_the_centre": [{"donor": "phenolic O of C₇H₄O₃", "B3LYP-D4_lengths_Å": [1.899], "ωB97M-V_bond_orders": [0.29]}, {"donor": "carboxyl O of C₇H₄O₃", "B3LYP-D4_lengths_Å": [1.926], "ωB97M-V_bond_orders": [0.25]}, {"donor": "H₂O", "B3LYP-D4_lengths_Å": [2.068, 2.075, 2.472, 2.481], "ωB97M-V_bond_orders": [0.14, 0.14, 0.05, 0.05]}], "ωB97M-V_charges_e": {"Cu": 1.4, "C₇H₄O₃": -1.63, "H₂O, on average": 0.06}, "ωB97M-V_spin_on_the_centre": 0.74, "most_positive_proton": {"on": "O", "ωB97M-V_charge_e": 0.435, "B3LYP-D4_bond_length_Å": 0.972}, "ωB97M-V_levels_eV": {"highest filled": -8.021, "lowest empty": -0.067}, "ωB97M-V_dipole_D": 15.65, "ωB97M-V_SMD_solvation_energy_kJ_per_mol": -194.3, "B3LYP-D4_zero_point_energy_kJ_per_mol": 504.5, "symmetry_number": 1, "searched": {"relaxations by the learned potential": 220, "constitutions ranked by DFT": 32, "forms that DFT began to relax": 9}, "other_forms": [{"form": "[Cu(C₇H₄O₃)(H₂O)₃]", "spin": "doublet", "shape": "square pyramidal", "donors": {"phenolic O of C₇H₄O₃": 1, "carboxyl O of C₇H₄O₃": 1, "H₂O": 3}, "free_energy_above_it_with_no_outer_waters_kJ_per_mol": {"ωB97M-V": -5.3, "PBE0-D3(BJ)": -7.8, "r²SCAN-D4": -5.7, "LC-ωPBE-D3(BJ)": -10.1}}, {"form": "[Cu(C₇H₄O₃)(H₂O)₂]", "spin": "doublet", "shape": "square planar", "donors": {"phenolic O of C₇H₄O₃": 1, "carboxyl O of C₇H₄O₃": 1, "H₂O": 2}, "free_energy_above_it_with_no_outer_waters_kJ_per_mol": {"ωB97M-V": -0.4, "PBE0-D3(BJ)": -5.4, "r²SCAN-D4": -0.8, "LC-ωPBE-D3(BJ)": -9.5}}], "B3LYP-D4_harmonic_wavenumbers_cm⁻¹": "12i 26 37 48 69 78 88 101 101 112 115 124 134 135 139 152 171 219 222 247 263 265 297 302 312 342 354 429 445 467 481 499 546 589 602 618 644 676 720 776 819 844 890 891 991 1017 1054 1108 1144 1160 1251 1279 1373 1377 1476 1490 1560 1575 1578 1579 1585 1597 1650 3172 3187 3194 3209 3742 3745 3767 3768 3814 3819 3845 3845", "B3LYP-D4_atoms_Å": "Cu 0.000 0.000 0.000; O -1.118 -0.530 -1.441; C -1.797 -1.658 -1.516; C -2.585 -1.855 -2.683; C -3.340 -3.002 -2.872; C -3.346 -4.016 -1.898; C -2.584 -3.843 -0.751; C -1.802 -2.687 -0.524; C -1.028 -2.630 0.755; O -0.289 -1.603 1.027; O -1.093 -3.581 1.565; H -2.576 -1.063 -3.436; H -3.932 -3.113 -3.785; H -3.937 -4.923 -2.039; H -2.575 -4.618 0.017; O 1.230 0.746 1.486; O 0.425 1.746 -1.038; O 2.075 -0.910 -1.012; O -1.804 1.162 1.227; H 2.168 0.682 1.242; H -2.633 0.811 0.865; H -0.207 1.860 -1.768; H 2.108 -1.839 -0.736; H -1.831 2.107 1.013; H 1.934 -0.952 -1.970; H 0.344 2.550 -0.500; H 1.143 0.215 2.296", "forms_compared_with_outer_waters": {"about": "Each is from its own search, and as DFT left it. Their free energies are by ωB97M-V and the learned potential's vibrations, and are unsure by about 10 kJ/mol. ", "forms": [{"form": "[Cu(C₇H₄O₃)(H₂O)₄]", "spin": "doublet", "shape": "octahedral", "donors": {"phenolic O of C₇H₄O₃": 1, "carboxyl O of C₇H₄O₃": 1, "H₂O": 4}, "free_energy_kJ_per_mol": 0}, {"form": "[Cu(C₇H₄O₃)(H₂O)₃]", "spin": "doublet", "shape": "square pyramidal", "donors": {"phenolic O of C₇H₄O₃": 1, "carboxyl O of C₇H₄O₃": 1, "H₂O": 3}, "free_energy_kJ_per_mol": 3}]}, "its_clusters_with_outer_waters": [{"hydrogen_bonds_given_to_the_outer_waters": 8, "hydrogen_bonds_taken_from_them": 7, "ωB97M-V_charge_on_them_e": 0.05, "B3LYP-D4_bonds_to_the_centre_Å": {"carboxyl O of C₇H₄O₃": [1.936], "phenolic O of C₇H₄O₃": [1.955], "H₂O": [2.037, 2.056, 2.466, 2.534]}, "ωB97M-V_chemical_potential_less_that_with_no_outer_waters_kJ_per_mol": -25.2}], "the_first_cluster's_B3LYP-D4_atoms_Å": "Cu 0.000 0.000 0.000; O -1.142 -0.411 -1.532; C -1.446 -1.669 -1.841; C -1.711 -1.974 -3.198; C -2.037 -3.263 -3.602; C -2.122 -4.302 -2.662; C -1.886 -4.016 -1.323; C -1.546 -2.719 -0.883; C -1.333 -2.511 0.577; O -0.838 -1.417 1.019; O -1.644 -3.429 1.388; H -1.650 -1.163 -3.927; H -2.227 -3.462 -4.660; H -2.374 -5.317 -2.974; H -1.962 -4.808 -0.578; O 1.103 0.553 1.644; O 1.020 1.460 -0.989; O 1.740 -1.483 -0.925; O -1.633 1.732 0.871; H 2.009 0.166 1.557; H -2.226 1.824 0.091; H 0.701 1.574 -1.920; H 1.715 -2.458 -0.760; H -1.050 2.514 0.887; H 1.761 -1.371 -1.900; H 0.946 2.318 -0.519; H 0.719 0.213 2.507; O 3.412 -0.720 1.000; H 4.198 -0.213 0.746; H 2.939 -0.948 0.154; O 0.002 -0.220 3.937; H -0.885 0.198 3.815; H -0.176 -1.189 3.916; O 1.622 -1.147 -3.707; H 0.977 -1.808 -4.007; H 2.422 -1.326 -4.225; O 0.176 -5.550 1.241; H -0.555 -4.896 1.279; H 0.717 -5.340 2.038; O 3.639 -3.330 1.832; H 4.563 -3.602 1.936; H 3.664 -2.367 1.613; O 2.003 -4.127 -0.317; H 2.653 -3.945 0.397; H 1.296 -4.643 0.138; O -2.432 0.926 3.339; H -2.686 1.704 3.857; H -2.210 1.274 2.438; O -3.132 1.422 -1.419; H -2.451 0.720 -1.574; H -3.004 2.061 -2.136; O -0.010 1.160 -3.460; H -0.592 0.600 -2.892; H 0.658 0.510 -3.760; O 1.684 -4.612 3.401; H 2.366 -4.096 2.919; H 0.970 -3.970 3.619; O 0.733 3.252 1.091; H 1.040 2.434 1.540; H 1.241 3.985 1.471; O -0.514 -2.948 3.809; H -0.994 -3.112 2.950; H -1.105 -3.274 4.505"}], "run_times": ["a search by a learned potential (OrbMol-v2, with a cheap continuum), with single points by B3LYP-D4 in C-PCM water in PySCF, 3 runs (3 to 19 atoms): 18 to 202 s each on 8 vCPUs (AMD EPYC).", "relaxation of the likeliest forms by B3LYP-D4 in C-PCM water, in PySCF, 2 runs (14 to 19 atoms): 64 to 597 s each on 8 vCPUs (AMD EPYC).", "a search by a learned potential (OrbMol-v2, with a cheap continuum), with single points and forces by B3LYP-D4 in C-PCM water in PySCF (19 atoms): 230 s on 8 vCPUs (AMD EPYC).", "relaxation of the likeliest forms by B3LYP-D4 in C-PCM water, in PySCF (3 atoms): 17 s on 4 vCPUs (AMD EPYC).", "vibrations by B3LYP-D4 in C-PCM water, in PySCF, 2 runs (3 to 14 atoms): 5 to 431 s each on 4 vCPUs (AMD EPYC, Intel Xeon).", "def2-TZVPD single points in PySCF, in four functionals in SMD water, and in ωB97M-V also in C-PCM and a vacuum, 7 runs (3 to 21 atoms): 11 to 1,949 s each on 4 vCPUs (AMD EPYC, Intel Xeon).", "vibrations by B3LYP-D4 in C-PCM water, in PySCF, 5 runs (13 to 24 atoms): 98 to 1,168 s each on 16 vCPUs (AMD EPYC, Intel Xeon).", "a search of outer waters by a learned potential (OrbMol-v2, with a cheap continuum), 8 runs (50 to 63 atoms): 556 to 1,841 s each on 32 vCPUs (AMD EPYC, Intel Xeon).", "relaxation with outer waters by B3LYP-D4 in C-PCM water, in PySCF, 6 runs (50 to 55 atoms): 696 to 1,263 s each on 16 vCPUs (AMD EPYC, Intel Xeon).", "vibrations with outer waters by B3LYP-D4 in C-PCM water, in PySCF, 20 runs (50 to 63 atoms): 1,263 to 4,024 s each on 32 vCPUs (AMD EPYC, Intel Xeon).", "def2-TZVPD single points in PySCF, in three functionals in SMD water, 6 runs (50 to 55 atoms): 992 to 1,498 s each on 16 vCPUs (AMD EPYC).", "a search by a learned potential (OrbMol-v2, with a cheap continuum), with single points and forces by B3LYP-D4 in C-PCM water in PySCF (30 atoms): 1,219 s on 16 vCPUs (Intel Xeon).", "relaxation of the likeliest forms by B3LYP-D4 in C-PCM water, in PySCF (30 atoms): 1,440 s on 16 vCPUs (AMD EPYC).", "def2-TZVPD single points in PySCF, in four functionals in SMD water, and in ωB97M-V also in C-PCM and a vacuum, 3 runs (24 to 27 atoms): 1,013 to 1,228 s each on 8 vCPUs (AMD EPYC, Intel Xeon).", "vibrations by B3LYP-D4 in C-PCM water, in PySCF (27 atoms): 825 s on 32 vCPUs (Intel Xeon).", "relaxation with outer waters by B3LYP-D4 in C-PCM water, in PySCF, 2 runs (60 to 63 atoms): 1,804 to 1,960 s each on 32 vCPUs (AMD EPYC, Intel Xeon).", "def2-TZVPD single points in PySCF, in three functionals in SMD water, 2 runs (60 to 63 atoms): 1,765 to 1,773 s each on 32 vCPUs (AMD EPYC)."]}